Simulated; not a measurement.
{"formula": "K3GdP2", "space_group": "Ibam", "property": "magnetic ground state among collinear orders", "method": {"name": "r²SCAN+rVV10", "program": "dft", "known_error": "On compounds whose moments are Gd's in our tests, it told rightly whether a magnet has a net moment or is an antiferromagnet in 74 of 88, and gave a net moment to 14 of the 68 antiferromagnets. Its competing phases and elements may have used any of our builds. Put on one zero, their energies agreed within 0.13 meV per atom in nine of ten, but about one magnetic run in fifty ended in another state."}, "notes": ["The moments are spins alone, and a site's is that within a sphere whose radius is about 0.4 of its atom's shortest bond.", "The gap in r²SCAN+rVV10 is typically 20 to 30% too narrow, by our tests."], "caution": "Some of these results are doubtful; see the notes after them.", "values": {"magnetic_order": "ferromagnetic", "kind_of_order_is_decided_in_this_method": false, "net_moment_μB_per_formula_unit": 7.0, "magnetisation_T": 0.4, "site_moments_μB": {"Gd": 7.02, "P": -0.05}, "list_of_orders": [{"order": "spins opposed in none of the Gd–Gd pairs at 3.57 Å, all at 7.74 Å and half at 8.41 Å", "energy_meV_per_magnetic_atom": -0.2}, {"order": "spins opposed in none of the Gd–Gd pairs at 3.57 Å, none at 7.74 Å and all at 8.41 Å", "energy_meV_per_magnetic_atom": -0.1}, {"order": "parallel spins", "energy_meV_per_magnetic_atom": 0}, {"order": "spins opposed in half of the Gd–Gd pairs at 3.57 Å, none at 7.74 Å and half at 8.41 Å", "energy_meV_per_magnetic_atom": 0.9}, {"order": "spins opposed in all of the Gd–Gd pairs at 3.57 Å, all at 7.74 Å and half at 8.41 Å", "energy_meV_per_magnetic_atom": 1.7}]}, "structure": {"cell": {"a": 7.742, "b": 14.922, "c": 7.138}, "sites": [["K", "4a", 0, 0, 0.25], ["K", "8j", 0.2101, 0.3071, 0], ["Gd", "4b", 0.5, 0, 0.25], ["P", "8j", 0.1958, 0.5987, 0]], "relaxed_in": "r²SCAN+rVV10", "starting_structure": "a calculated one from the Open Quantum Materials Database"}, "ground_state": {"method": "r²SCAN+rVV10", "program": "dft", "energy_above_hull_meV_per_atom": 57}, "notes_on_the_results": {"notes": ["By their coarse meshes of k-points, the list's energies can be several meV off.", "The magnetic order is undecided, since the lowest states are too close to rank with confidence. One of them has opposed spins and no net moment, and the values are for another.", "No state is clearly lower than this one, of those found from eight collinear starts. The list's distances and energies, per Gd, are from rougher runs with fewer k-points, on the structure relaxed from parallel spins. With the full k-points, and relaxed only where that promised a gain, the best other state lies 0.2 meV per Gd lower. That is so slight that parallel spins are shown by convention. The gap depends on the order: in r²SCAN+rVV10 and on the same k-points, another state, with opposed spins and no net moment, has a gap that is 0.05 eV wider. The list leaves out further states, from +1.0 up."]}}